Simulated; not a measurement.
{"formula": "La3Rh2Ag2Si4", "space_group": "Immm", "property": "optical response and colour of a metal", "method": {"name": "r²SCAN", "program": "dft", "known_error": "In our tests on 21 metals, its reflectance near 633 nm missed the measured one by 4 percentage points in the median, but by 19 to 28 in copper, TiN and AuAl₂, and in an earlier test by 38 in VN."}, "notes": ["The spectrum is that of independent particles, without local fields or spin–orbit coupling. The free electrons' damping isn't calculated, but taken as 0.1 eV. The transitions between bands are smeared by 0.1 eV, and their lifetimes, which would smooth peaks and dips, are left out.", "A reflectance is a flat surface's at normal incidence, and the colour is that of its mirror reflection in daylight. They and ε are means over polarisations. The film is free-standing and has that mean ε, and the sunlight is AM1.5G. The sphere is far smaller than the wavelength, and a value for a range is a mean over photon energy.", "r²SCAN misplaces the f levels of La, so the transitions from or to them are unreliable.", "The lowest plasmon is taken as the first energy at which ε₁ rises through zero with an ε₂ under 2, or under 5 if that zero is sharp. The strongest peak of energy loss can lie far higher. Over 8 eV ε₁ often grazes zero, so the plasmon can be many eV wide, and another zero could have counted. Its energy hasn't been tested against measurement."], "values": {"unscreened_plasma_energy_of_free_electrons_eV": 3.13, "least_unscreened_plasma_energy_over_polarisations_eV": 2.97, "polarisation_of_plasmon_and_onset": "along a", "lowest_plasmon_eV": 13.89, "interband_onset_eV": null, "reflectance_percent": {"450 nm": 42, "550 nm": 43, "633 nm": 44, "650 nm": 44}, "permittivity_at_633_nm": {"ε1": 3.3, "ε2": 13}, "interband_ε2": {"0.5 eV": 52, "0.75 eV": 27, "1 eV": 27, "1.25 eV": 19, "1.5 eV": 15, "2 eV": 13, "3 eV": 9.8, "5 eV": 8.0}, "colour_CIELAB": {"L*": 72, "a*": -1, "b*": 1, "C*": 2}, "sunlight_absorbed_by_an_opaque_piece_percent": 50, "daylight_through_a_10_nm_film_percent": 33, "width_of_hyperbolic_range_eV": 0.0, "absorption_of_a_small_sphere_in_water_um2_per_um3": {"400 to 700 nm": 18, "700 to 1350 nm": 6.9}, "mean_interband_ε2_from_800_to_2500_nm": 26}, "structure": {"cell": {"a": 4.192, "b": 4.277, "c": 25.303}, "sites": [["La", "2a", 0, 0, 0], ["La", "4j", 0.5, 0, 0.3492], ["Rh", "4i", 0, 0, 0.2496], ["Ag", "4j", 0.5, 0, 0.0994], ["Si", "4i", 0, 0, 0.4528], ["Si", "4j", 0.5, 0, 0.2021]], "relaxed_in": "r²SCAN", "starting_structure": "a calculated one from the Open Quantum Materials Database"}, "ground_state": {"method": "r²SCAN", "program": "dft", "energy_above_hull_meV_per_atom": 22, "magnetic_order": "none"}, "notes_on_the_results": {"notes": ["The free electrons' plasma energy is 3.13 eV (3.4 along a, 3.0 along b and 3.0 along c). The plasmon is given for light polarised along a, where the crystal conducts best. That polarisation's ε₁ first rises through zero at 0.88 eV, but with an ε₂ of 17 that is too damped to count as a plasmon. The lowest zero that is sharp, or has little loss, is the plasmon at 13.89 eV.", "For light polarised along a, the ε₂ of the transitions between bands is already over 1 at 0.3 eV, the lowest energy that is looked at, so no onset is given. A clear window, in which it stays under 1 just above the plasmon, is looked for only where the plasmon lies under 5 eV.", "At 633 nm, by axis, ε is 7.1 + 13i along a, 3.8 + 15i along b and −0.85 + 10i along c. Depending on the polarisation, it reflects 42% along a, 45% along b and 44% along c, a contrast of 3 points.", "The absorption of a small sphere of it in water has no strong, clear peak between 0.5 and 5 eV, but rises to 55 μm² per μm³ by 5 eV. The sphere's plasmon needs ε₁ near −3.5 and a small ε₂.", "From 3.73 eV to 6.18 eV, ε₁ is negative for one polarisation and positive for another, and that is the widest of several such stretches. But to count as hyperbolic it has to be larger in size than ε₂ in both, and no such range is 0.05 eV wide. Within that stretch it comes nearest at 4.31 eV, where ε is 0.15 + 10i along a, −1.5 + 8.5i along b and 1.6 + 9.3i along c."]}, "run_times": {"this_property": ["r²SCAN single point with independent-particle optics (11 atoms, 256 k-points, 128-point k-mesh for the optics, 173 bands, k·p interpolation between the k-points): 2.6 min on 4 vCPUs (AMD EPYC)."]}}